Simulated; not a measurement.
{"formula": "CsInNpBr6", "space_group": "P312", "property": "relaxed structure and formation energy", "method": {"name": "r²SCAN+U (U = 1 eV on Np)", "program": "dft", "known_error": "On 18 oxides and halides of Np and Pu in our tests, each left out of the fit of its elements' energies, it missed measured formation enthalpies by 0.04 eV per atom on average, but, partly against estimated enthalpies, it put some halides 0.05 to 0.27 too low."}, "notes": ["A learned potential took the relaxation's first steps, and DFT finished it. No distortion of lower symmetry was looked for, except any that an order of spins or orbitals brings, so the crystal may be unstable against one.", "The values with spin–orbit coupling rest on a further run, with no atom moved and the spins started along c. All the others leave it out.", "The hull is built from a list of measured and predicted phases of these elements, in the same method. Most of those were relaxed by a learned potential and then loosely by DFT, which in a few left the potential's cell as it was.", "The energies of the metals with a U, and of O₂, F₂ and Cl₂, each have a shift that is fitted to measured formation enthalpies.", "In our tests on halides, partly against estimated enthalpies, the method favoured trivalent Np too much, by up to 0.25 eV per atom, which bears on the energy above the hull.", "The formation energy is relative to bcc Cs, tetragonal In, Np's fitted energy and solid Br₂.", "Our list of phases has no other structure of this formula, so none was compared.", "The moments on neptunium are the spins alone, without the orbital moment, which opposes the spin and is usually as large or larger. The real moments on neptunium, and their order, may be quite different, or they may vanish.", "Neptunium has no stable isotope, so this crystal is radioactive.", "The formation energy isn't corrected for spin–orbit coupling.", "In our tests on NpO₂ and PuO₂, the gap in r²SCAN+U was 0.9 to 1.4 eV too narrow (against the measured gaps in McCleskey et al., J. Appl. Phys. 113, 013515, 2013).", "r²SCAN+U can choose the wrong magnetic order, or give one to a crystal that really has none."], "caution": "Some of these results are doubtful; see the notes after them.", "values": {"formation_energy_eV_per_atom": -1.558, "energy_above_hull_meV_per_atom": 123, "band_gap_eV": 1.17, "gap_is_direct": false, "least_direct_gap_eV": 1.2, "density_g_per_cm3": 3.89, "volume_Å3_per_atom": 45.69, "magnetic_order": "ferromagnetic", "kind_of_order_is_decided_in_this_method": false, "net_moment_μB_per_formula_unit": 3.0, "band_gap_with_spin_orbit_eV": 1.11, "dimensions_of_bonding": 3, "is_polar": false, "nearest_neighbours_Å": {"Np–Br": 2.78, "In–Br": 3.25, "Cs–Br": 3.65}, "neighbours": {"Cs": "6 Br at 3.65 Å [CsBr₆ octahedron, angles 82 to 95°]", "In": "6 Br at 3.25 Å [InBr₆ octahedron, angles 72 to 98°]", "Np": "6 Br at 2.78 Å [NpBr₆ octahedron, angles 86 to 93°]", "Br": "1 Np at 2.78 Å, 1 In at 3.25 Å and 1 Cs at 3.65 Å"}, "lowest_mixture_of_other_formulas": [{"formula": "Cs3In2Br9", "space_group": "P6_3/mmc", "share_of_atoms": 0.389, "formation_energy_eV_per_atom": -1.535, "structure_is_from": "Alexandria"}, {"formula": "NpBr3", "space_group": "P6_3/m", "share_of_atoms": 0.278, "formation_energy_eV_per_atom": -1.975, "structure_is_by_analogy": true}, {"formula": "In2NpBr5", "space_group": "Pnma", "share_of_atoms": 0.222, "formation_energy_eV_per_atom": -1.382, "structure_is_from": "Alexandria"}, {"formula": "Cs2NpBr5", "space_group": "Pnma", "share_of_atoms": 0.111, "formation_energy_eV_per_atom": -2.06, "structure_is_by_analogy": true}], "energy_above_that_mixture_meV_per_atom": 123}, "structure": {"cell": {"a": 8.084, "c": 7.266}, "sites": [["Cs", "1a", 0, 0, 0], ["In", "1d", "1/3", "2/3", 0.5], ["Np", "1f", "2/3", "1/3", 0.5], ["Br", "6l", 0.3944, 0.0429, 0.7194]], "relaxed_in": "r²SCAN+U (U = 1 eV on Np)", "before_relaxation": {"source": "a calculated one from the Alexandria database", "space_group": "P312", "cell": {"a": 8.099, "c": 7.438}, "sites": [["Cs", "1a", 0, 0, 0], ["In", "1d", "1/3", "2/3", 0.5], ["Np", "1f", "2/3", "1/3", 0.5], ["Br", "6l", 0.3943, 0.0419, 0.7146]]}}, "notes_on_the_results": {"notes": ["Another state ties with parallel spins, which are shown by convention.", "Through its 6 Br, In shares edges with 3 Np. Through its 6 Br, Np shares edges with 3 In. That count leaves out Cs.", "The magnetic order is undecided, since the lowest states are too close to rank with confidence. The spins lie 7.3 Å or more apart and hardly couple, so they would be paramagnetic at all but the lowest temperatures.", "The gap depends on the order: in r²SCAN+U and on the same k-points, another state, with opposed spins and no net moment, has a gap that is 0.08 eV wider.", "Occupations of the f shells' natural orbitals, out of 1 for each spin, with U = 1 eV on Np: Np, majority 1.00 × 3, 0.18 × 2, 0.15, 0.00 and minority 0.09 × 3, 0.03, 0.02 × 2, 0.00. These 5f orbitals are found without spin–orbit coupling, which would mix them, so the real states are combinations of them.", "The electrons with a U may settle in several states, and this is the lowest that a search found in this cell.", "The band gap is indirect, from A to a point near k = (0.33, 0.33, 0.02). Both edges of the gap belong to the majority spin. The least direct gap within one spin lies at A. Here k is in the reciprocal axes of the conventional cell."]}, "run_times": {"relaxation_and_ground_state": ["The learned potential PET-OMat, first guess at the structure, which DFT may not use (9 atoms): 13 s on 4 vCPUs (AMD EPYC).", "r²SCAN+U single point, 8 runs (spin-polarised): from 27 s to 1.9 min (both of those: 18 atoms, 12 k-points, light settings) on 4 vCPUs (Intel Xeon), summing to 8.6 min.", "r²SCAN+U search for the lowest filling of the orbitals, 2 runs (9 atoms, 2×2×2 k-mesh, spin-polarised, light settings): 22 s to 2.7 min each on 4 vCPUs (Intel Xeon).", "r²SCAN+U relaxation (9 atoms, 3×3×3 k-mesh, spin-polarised, 10 steps): 6.5 min on 4 vCPUs (Intel Xeon).", "r²SCAN+U relaxation, 3 runs (spin-polarised, 2 steps): from 51 s (9 atoms, 5×5×5 k-mesh) to 3.5 min (18 atoms, 96 k-points) on 16 vCPUs (Intel Xeon), summing to 5.5 min.", "r²SCAN+U single point with band energies, 3 runs (9 atoms, 192 k-points, spin-polarised): from 51 s (bands at 41 k-points) to 80 s (bands at 21 k-points) on 16 vCPUs (Intel Xeon), summing to 3.5 min.", "r²SCAN+U single point with band energies (9 atoms, 3×3×3 k-mesh, bands at 15 k-points, spin-polarised): 81 s on 4 vCPUs (Intel Xeon).", "r²SCAN+U+SOC single point with band energies (9 atoms, 3×3×3 k-mesh, bands at 15 k-points): 2.4 min on 16 vCPUs (Intel Xeon).", "Together these used 4.3 vCPU-hours."]}}